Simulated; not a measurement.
{"film": "amorphous Ga–Zn oxide (Ga:Zn = 1:5)", "defect": "one added O", "series": "Added O atoms in amorphous Ga–Zn oxide (Ga:Zn = 1:5), from site to site", "method": "Plane-wave PAW DFT in our DFT code, at the one k-point (¼, ¼, ¼) and at the film's own fixed lattice. r²SCAN found the structures, with the middle of a smooth cutoff at 330 eV in the searches and then at 540 eV. HSE06, DD-PBE0 and HISS are single points at those structures, at 510 eV. DD-PBE0 has 1/ε∞ = 0.288 of exact exchange, by the film's calculated ε∞, and HISS is a double range-separated hybrid. An even number of electrons was relaxed without spin, and then tested for a lower magnetic state in r²SCAN, but in the hybrids only at a peroxide's saddles with a narrow gap. \"HSE06, relaxed\" is no single point, but has each structure converged again in HSE06. At each charge DFT relaxed starting structures about the site. Where a first round of those gave a form of the wanted sort, with an even number of electrons, a learned potential proposed more. The lowest form of that sort was taken, which needn't be the lowest in the cell. Where hops were searched, it then settled, step by step, into any lower minimum that it reaches with its charge kept, either over less than 0.2 eV or, if that minimum is no hop away, by a way no higher than its lowest hop. The film wasn't annealed about it. At −2 the added O is an oxide ion like the rest, and is taken to be the one that is left over when all O are matched to the perfect film's sites by the least movement. At 0 two O are bonded, as a peroxide. The first starts lay within about 3.5 Å of the chosen O, and were followed wherever they relaxed to. The charge −1, which has one hole within 4.2 Å of the added O, was searched from their forms. A single hole counts as trapped if two atoms have at least 0.45 of its spin in r²SCAN, by Hirshfeld's moments. r²SCAN tends to spread a hole, and to distort the film too little about it. It may find none where a hybrid would, and the hybrids' single points may bind one too weakly. That, or a missed form, would make the correlation energy U too low. So a hole was also relaxed in HSE06 directly, with the metals pushed back from one O near the defect, and the spin set there. It began from r²SCAN's lowest minimum, or from the form with no hole, and r²SCAN's starts may include its result. In \"HSE06, relaxed\", levels and comparisons between sites take the lower of the two forms, unless that hole went over 4.2 Å away. Where it's over 0.1 eV the lower, those comparisons leave out the other methods' values that involve this charge, as a film's means always do. They leave out those values in every method where HSE06's hole didn't stay at the defect, and r²SCAN's lies over 0.2 eV above one that spread or went elsewhere. A formation energy has the Fermi level at the same method's conduction edge, counts O from ½O₂ at rest, and has Kumagai and Oba's correction for a charge's images. A level (q/q′) is the Fermi level at which those charges' lowest forms tie. Unless they say otherwise, levels are counted from the same method's conduction edge in the perfect cell, with its atoms at rest, so a positive one is in the band. The valence edge is that cell's highest filled level, and a level under it means that the holes would rather be in the band. Two charges' forms may lie at different places, and what is calculated from both then includes the energy of that move. The edges are from a 2×2×2 mesh through Γ. Electrons that spread over more than a quarter of the atoms are the band's, and give no value. Atoms' charges and spins, lengths and harmonic wavenumbers are r²SCAN's, the last with all but the defect's own atoms held. A free energy adds the ideal gases, those atoms' modes and an O₂'s spin states, less the chosen O's three modes for each O of the film that those atoms include or replace, and no other change in the film's vibrations or edges. To see whether the glass itself had relaxed, each of r²SCAN's forms was undone and relaxed, which can miss a gain. A form one hop away wasn't, and may include one. It's the end of a hop that was recorded, and others may end lower. In, Ga and Zn count as bonded to O, F or N within 2.65, 2.35 and 2.5 Å, and to Cl within 0.35 more. Two anions are bonded within 2.1 Å, or 2.3 with Cl. A metal's count of O leaves out an added O₂. Its bond to O is broken or made if it passes that length by 0.15 Å on both sides. Coordinates are in Å from the middle of the defect's anions, or from the O that has most of a lone hole, as are a form's distances to the chosen site and to other forms. The film's change leaves out any atom that is added or taken out, with its bonds.", "film's_making": "The film is modelled by 7 cubic, periodic and stoichiometric cells of 150 atoms, with no surface and no hydrogen of their own. A learned potential cooled each from a melt, at 30 K/ps from 1,900 to 700 K, at no pressure. Most compositions were cooled more slowly, but those like this one then tend to crystallise. 1 more of this film's cells was dropped for beginning to crystallise. r²SCAN relaxed the cells to zero pressure, though a cube keeps a shear stress of about 1 GPa, and aged them: it put a vacancy (neutral, and +2) or a proton at each O, or a hydride beside each metal atom, relaxed, undid that and relaxed again, and kept any form that was over 0.04 eV lower with no O–O or metal–metal bond. A wider search can still find lower ones. A sputtered or ALD film isn't made so, and its structure may differ.", "known_errors": "At 30 sites of ten such defects in three compositions, r²SCAN's search was repeated with up to twice the starts and other random shakes. Of their 55 forms, 51 kept their energy within 0.05 eV. The other four differed by 0.3 to 0.5 eV (20 to 35% of r²SCAN's mean gap), two each way, so a search can miss a lower form. In cells four times as large, relaxed again in r²SCAN at the lower cutoff and with no new search, 55 formation energies moved by 0.13 eV, and 39 levels by 0.12 (root mean squares; both about 9% of that gap). Those of charged added O, of two holes and of two trapped electrons moved by up to 0.5. At the same structures, 16 r²SCAN levels differed in VASP by 0.04 eV, and 47 formation energies by 0.08 (root mean squares; 3 and 6% of that gap). From each method's conduction edge, 27 two-electron levels of added O, and of N, F or Cl in an O's place, lay on average 0.60 eV higher in r²SCAN than in the RPA with G₀W₀'s edge, and 0.42 higher in HSE06 (20 and 14% of G₀W₀'s gap). DD-PBE0's and HISS's differed from the RPA's by 2 and 4% of it (root mean squares).", "lab_check": "No energy or level of this defect in an amorphous film was compared with a measurement, so those and their trends with composition are unchecked. We found no sound measured energy of a peroxide of In, Ga or Zn. In crystals, the enthalpies of making Li₂O₂, SrO₂ and BaO₂ from their metals' oxides and O₂ were compared with measured ones, at 298 K and with r²SCAN's harmonic modes. HSE06's were too high by 0.29 eV for each added O (a root mean square; 49% of their size), which misses our bar of 0.2 eV, DD-PBE0's by 49%, HISS's by 41% and r²SCAN's by 27%. HSE06's changes between metals were off by 17% of the measured changes, within our bar of 50%. HSE06's gap of amorphous InGaZnO₄ is 21% under measured ones, and DD-PBE0's and HISS's are 8 to 9% over.", "cell": {"atoms": "Ga12 Zn60 O78", "side_Å": 12.46, "film's_density_g/cm³": 5.27}, "site": "cell 4, site 130, an O that was chosen at random, apart from its cell's others", "cell's_gap_eV": {"r²SCAN": 1.33, "HSE06": 2.53, "DD-PBE0": 3.6, "HISS": 3.41, "HSE06, relaxed": 2.57}, "calculated_static_permittivity_in_the_correction": 11.1, "charges": [{"charge": "0", "starting_structures": "51", "it_is": "a peroxide ion", "bonds": ["O–O at 1.495 Å"], "its_anions": [{"atom": "O", "its_metals_(and_how_many_O_each_has)": "Zn at 2.03 Å (4 O), Zn at 2.04 Å (4 O)", "Bader_charge_e": -0.72}, {"atom": "O", "its_metals_(and_how_many_O_each_has)": "Zn at 1.90 Å (4 O), Zn at 2.16 Å (5 O)", "Bader_charge_e": -0.7}], "from_the_chosen_site_Å": 3.5, "film's_change": {"furthest_move": "O by 0.72 Å", "move_over_0.5_Å": "2 O and 1 Zn", "bonds_broken": "2 Zn–O", "bonds_made": "1 Zn–O"}, "atoms_within_3.5_Å_xyz": "O -0.38 0.57 -0.30; O 0.38 -0.57 0.30; Zn -0.61 -0.99 1.87; Zn -1.35 -0.54 -1.69; Zn 2.32 -0.27 -0.59; Zn -0.21 2.30 0.77; O -1.69 0.62 2.37; O 2.79 1.03 0.87; O 1.97 0.67 -2.36; O -0.13 -1.56 -2.83; O 2.25 -2.26 -0.82; O -2.53 -1.92 -0.97; Ga 0.71 -2.81 -1.68; Zn 2.20 0.07 2.54; Zn 1.81 2.40 -1.62; O 0.55 3.37 -0.64", "its_own_atoms'_wavenumbers_cm⁻¹": [857, 481, 426, 241, 205, 196], "formation_energy_eV": {"r²SCAN": 0.73, "HSE06": 0.9, "DD-PBE0": 0.89, "HISS": 0.85, "HSE06, relaxed": 0.91}, "to_add_for_a_free_energy_eV": {"against": "0.2 bar of O₂"}}, {"charge": "−1", "starting_structures": "9, of which 7 spread the hole over many atoms", "its_anions": [{"atom": "O", "its_metals_(and_how_many_O_each_has)": "Zn at 1.96 Å (4 O), Zn at 2.06 Å (5 O), Zn at 2.23 Å (5 O)", "Bader_charge_e": -0.9, "spin": 0.65}], "atoms_with_at_least_0.1_of_the_hole's_spin": [{"atom": "O", "its_metals_(and_how_many_O_each_has)": "Zn at 1.96 Å (4 O), Zn at 2.06 Å (5 O), Zn at 2.23 Å (5 O)", "Bader_charge_e": -0.9, "spin": 0.65, "is_the_defect's_own_atom": true}, {"atom": "O", "its_metals_(and_how_many_O_each_has)": "Ga at 1.87 Å (4 O), Zn at 1.93 Å (4 O), Zn at 1.98 Å (5 O), Zn at 2.38 Å (5 O)", "Bader_charge_e": -1.26, "spin": 0.1, "from_the_first_Å": 2.56, "is_the_defect's_own_atom": false}], "from_the_chosen_site_Å": 3.61, "film's_change": {"furthest_move": "Zn by 1.03 Å", "move_over_0.5_Å": "4 Zn and 2 O", "bonds_broken": "2 Zn–O", "bonds_made": "1 Ga–O and 2 Zn–O"}, "atoms_within_3.5_Å_xyz": "O 0.00 0.00 0.00; Zn 1.78 -0.39 0.72; Zn -0.04 1.61 -1.28; Zn -2.09 -0.07 0.76; O -1.74 1.84 0.37; O 1.91 -2.30 0.26; Zn -1.99 -0.48 -2.22; Zn 1.25 -2.26 -1.57; O -0.26 -1.60 -2.60; O -2.75 -1.26 -0.65; Ga -0.37 2.88 1.10; O 3.07 0.79 -0.18; O 0.67 3.12 -0.35; O -1.15 1.10 -2.80; O 0.30 2.10 2.61; O 1.56 1.54 -2.57; Zn 0.55 -0.01 -3.38", "formation_energy_eV": {"r²SCAN": -0.52, "HSE06": -0.38, "DD-PBE0": -0.84, "HISS": -0.85, "HSE06, relaxed": -0.42}, "of_which_the_images'_correction_in_r²SCAN_eV": 0.1, "the_hole_as_it_relaxed_in_HSE06_directly,_with_that_method's_lengths_and_spins": {"its_anions": [{"atom": "O", "its_metals_(and_how_many_O_each_has)": "Zn at 1.99 Å (4 O), Zn at 2.12 Å (5 O), Zn at 2.37 Å (5 O)", "spin": 0.85}], "atoms_with_at_least_0.1_of_the_hole's_spin": [{"atom": "O", "its_metals_(and_how_many_O_each_has)": "Zn at 1.99 Å (4 O), Zn at 2.12 Å (5 O), Zn at 2.37 Å (5 O)", "spin": 0.85, "is_the_defect's_own_atom": true}], "from_the_chosen_site_Å": 3.57, "from_the_other_charges'_forms_Å": {"0": 5.9, "−2": 0.1}, "film's_change": {"furthest_move": "Zn by 0.97 Å", "move_over_0.5_Å": "4 Zn and 2 O", "bonds_broken": "2 Zn–O", "bonds_made": "1 Ga–O and 2 Zn–O"}, "formation_energy_eV": {"HSE06, relaxed": -0.42}}}, {"charge": "−2", "starting_structures": "39", "it_is": "an oxide ion", "its_anions": [{"atom": "O", "its_metals_(and_how_many_O_each_has)": "Zn at 1.90 Å (4 O), Zn at 1.97 Å (5 O), Zn at 1.99 Å (4 O)", "Bader_charge_e": -1.29}], "from_the_chosen_site_Å": 3.62, "film's_change": {"furthest_move": "Zn by 1.18 Å", "move_over_0.5_Å": "5 Zn and 2 O", "bonds_broken": "3 Zn–O", "bonds_made": "1 Ga–O and 2 Zn–O"}, "atoms_within_3.5_Å_xyz": "O 0.00 0.00 0.00; Zn 1.69 -0.28 0.82; Zn -0.03 1.62 -1.11; Zn -1.82 0.02 0.80; Zn 1.07 -2.05 -1.38; O -1.86 1.98 0.52; Zn -2.02 -0.37 -2.11; O 1.86 -2.25 0.39; O -0.35 -1.51 -2.60; O -2.82 -1.10 -0.54; O 3.00 0.91 -0.09; O -1.20 1.22 -2.69; Ga -0.47 3.00 1.18; O 0.58 3.24 -0.27; Zn 0.48 0.12 -3.28; O 1.51 1.66 -2.48", "its_own_atoms'_wavenumbers_cm⁻¹": [565, 427, 256], "formation_energy_eV": {"r²SCAN": -1.58, "HSE06": -1.85, "DD-PBE0": -2.76, "HISS": -2.67, "HSE06, relaxed": -1.87}, "of_which_the_images'_correction_in_r²SCAN_eV": 0.47, "to_add_for_a_free_energy_eV": {"against": "0.2 bar of O₂"}}], "between_the_charges'_forms_in_r²SCAN_Å": {"0 and −1": 5.9, "0 and −2": 5.9, "−1 and −2": 0.2}, "levels_from_the_conduction_edge_eV": {"(0/−2)": {"r²SCAN": -1.15, "HSE06": -1.38, "DD-PBE0": -1.82, "HISS": -1.76, "HSE06, relaxed": -1.39}, "(0/−1)": {"r²SCAN": -1.24, "HSE06": -1.28, "DD-PBE0": -1.74, "HISS": -1.7, "HSE06, relaxed": -1.33}, "(−1/−2)": {"r²SCAN": -1.06, "HSE06": -1.47, "DD-PBE0": -1.91, "HISS": -1.81, "HSE06, relaxed": -1.45}}, "those_levels_over_the_valence_edge_eV": {"(0/−2)": {"r²SCAN": 0.18, "HSE06": 1.16, "DD-PBE0": 1.78, "HISS": 1.65, "HSE06, relaxed": 1.18}, "(0/−1)": {"r²SCAN": 0.08, "HSE06": 1.25, "DD-PBE0": 1.87, "HISS": 1.7, "HSE06, relaxed": 1.24}, "(−1/−2)": {"r²SCAN": 0.27, "HSE06": 1.06, "DD-PBE0": 1.69, "HISS": 1.59, "HSE06, relaxed": 1.11}}, "correlation_energy_U,_the_second_electron's_level_less_the_first's_eV": {"r²SCAN": 0.19, "HSE06": -0.19, "DD-PBE0": -0.18, "HISS": -0.11, "HSE06, relaxed": -0.13}, "stablest_of_these_charges_at_the_conduction_edge,_before_any_hop": {"r²SCAN": "−2", "HSE06": "−2", "DD-PBE0": "−2", "HISS": "−2", "HSE06, relaxed": "−2"}, "those_methods_agree_on_it": true, "note_on_the_runs": "A run of rough relaxations has up to four, with the time of all and the steps of the longest.", "run_times": ["rough r²SCAN relaxations of a search, in our DFT code, 37 runs (150 to 151 atoms): 110 to 1,419 s each on 4 vCPUs (AMD EPYC, Intel Xeon).", "relaxations with a learned potential, and not DFT, 2 runs (151 atoms): 5 to 6 s each on one shared H100.", "r²SCAN relaxation and single point, in our DFT code, 8 runs (150 to 151 atoms): 149 to 416 s each on 8 vCPUs (AMD EPYC, Intel Xeon).", "single points in HSE06, DD-PBE0, HISS, with the search for lower states, in our DFT code, 4 runs (151 atoms): 34 to 104 s each on one H100.", "HSE06 relaxation and single point, in our DFT code, 5 runs (151 atoms): 21 to 69 s each on one H100.", "r²SCAN force constants by finite differences, in our DFT code, 3 runs (150 to 151 atoms): 191 to 340 s each on 8 vCPUs (AMD EPYC, Intel Xeon).", "the molecule O₂ in each method, in our DFT code (2 atoms): 270 s on 8 vCPUs (AMD EPYC).", "rough r²SCAN relaxations of a search, in our DFT code (150 atoms): 7 s on one H200.", "r²SCAN relaxation and single point, in our DFT code (150 atoms): 11 s on one H200.", "single points in HSE06, DD-PBE0, HISS, with the search for lower states, in our DFT code (150 atoms): 37 s on one H200.", "HSE06 relaxation and single point, in our DFT code (150 atoms): 18 s on one H200.", "single points in r²SCAN, HSE06, DD-PBE0, HISS, with the search for lower states, in our DFT code (150 atoms): 104 s on one H200.", "single points in HSE06, with the search for lower states, in our DFT code (150 atoms): 29 s on one H200."]}